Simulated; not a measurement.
{"material": "amorphous Co₉₁Nb₇Zr₂", "nominal_atomic_percent": {"Co": 91.0, "Nb": 7.0, "Zr": 2.0}, "how_its_cells_were_made": "The learned potential PET-OMat-S 1.0 cooled 4 melts of about 100 atoms (starting temperature 1600 to 1700 K) at 13 to 120 K/ps, with its pressure corrected to DFT's, to 45% of their starting temperature, and then to 300 K in a few ps. VASP, in r²SCAN at one k-point, with collinear spin from a ferromagnetic start, then relaxed each glass's atoms and volume at 0 K. So fast a quench leaves more disorder than a real glass has, and the composition may really crystallise or unmix.", "cell": "Number 1 of 4. One cell's values scatter about the glass's.", "atoms_in_the_cell": {"Co": 91, "Nb": 7, "Zr": 2}, "structure": {"method": "A learned potential's quench, relaxed in r²SCAN by VASP.", "cubic_cell_side_angstrom": 10.509, "positions_angstrom": {"Co": [[5.91, 10.03, 8.16], [2.01, 8.79, 9.65], [1.74, 4.42, 0.19], [9.72, 3.1, 3.98], [6.83, 6.65, 3.21], [0.37, 2.13, 0.0], [9.92, 7.96, 6.18], [10.34, 7.34, 3.95], [6.15, 1.75, 7.32], [6.87, 0.37, 1.55], [0.56, 4.04, 8.73], [10.14, 1.92, 8.3], [6.14, 2.41, 2.38], [6.71, 4.19, 6.81], [2.28, 2.43, 1.56], [9.11, 10.14, 1.62], [0.41, 3.9, 6.01], [3.27, 7.06, 8.12], [7.27, 7.47, 9.29], [8.15, 0.54, 8.14], [4.41, 3.49, 0.8], [4.19, 1.02, 1.46], [8.57, 1.45, 10.42], [6.05, 2.11, 5.11], [0.45, 1.09, 5.04], [1.86, 2.32, 6.94], [0.62, 9.49, 2.86], [5.8, 8.01, 6.91], [5.45, 3.68, 9.06], [10.24, 10.26, 6.94], [4.73, 10.3, 5.88], [9.36, 9.84, 4.48], [8.75, 4.9, 2.56], [0.6, 8.47, 0.88], [4.24, 5.77, 6.44], [7.89, 1.15, 3.65], [8.81, 7.79, 2.51], [7.57, 9.76, 10.0], [5.1, 4.21, 4.74], [7.73, 2.8, 8.76], [3.67, 5.21, 9.5], [9.09, 4.3, 7.63], [5.56, 5.76, 0.28], [3.63, 0.07, 9.95], [7.88, 7.97, 5.15], [4.05, 2.72, 3.25], [5.67, 4.79, 2.45], [4.58, 7.13, 2.07], [8.05, 8.91, 7.42], [3.98, 1.16, 7.79], [0.14, 6.07, 7.32], [3.67, 1.91, 5.39], [2.92, 9.05, 1.47], [9.04, 8.06, 0.19], [1.58, 2.81, 3.88], [10.11, 10.26, 9.76], [2.32, 4.79, 7.53], [7.08, 10.27, 5.68], [7.32, 3.8, 4.05], [9.45, 6.04, 9.39], [7.85, 6.02, 0.81], [2.34, 0.05, 6.26], [3.56, 8.15, 5.98], [0.07, 1.27, 2.56], [5.6, 8.38, 4.48], [6.41, 6.09, 5.44], [3.6, 9.39, 7.9], [1.55, 0.29, 0.77], [7.38, 5.04, 9.17], [5.6, 6.05, 8.2], [1.26, 9.01, 4.99], [2.79, 4.19, 5.16], [8.05, 6.5, 7.27], [1.96, 7.25, 2.87], [1.44, 8.5, 7.38], [7.28, 9.39, 3.3], [0.27, 3.58, 1.92], [5.32, 0.44, 3.7], [9.98, 8.2, 8.59], [1.29, 6.51, 9.27], [1.54, 0.35, 8.52], [6.87, 8.18, 1.19], [3.45, 8.72, 3.79], [9.29, 3.96, 10.5], [6.95, 3.68, 0.58], [8.59, 2.52, 1.94], [2.74, 6.79, 0.56], [5.09, 9.42, 2.02], [4.3, 3.48, 7.08], [0.63, 5.09, 3.72], [4.19, 6.36, 4.21]], "Nb": [[2.82, 2.54, 9.42], [5.83, 1.4, 10.03], [2.57, 0.5, 3.46], [9.02, 5.47, 5.15], [1.77, 6.48, 5.45], [2.89, 4.92, 2.51], [0.15, 6.07, 1.3]], "Zr": [[4.83, 8.25, 9.97], [8.61, 2.15, 6.06]]}}, "density": {"method": "The volume that VASP's r²SCAN gave after the learned potential's quench.", "known_error": "Against 31 measured amorphous metals it was 3% high on average, and its root-mean-square error in a change was 9%.", "g_per_cm3": 8.87}}